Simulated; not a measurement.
{"formula": "InVO4", "space_group": "P2/c", "property": "point defect", "of": {"defect": "Co on In's site"}, "method": {"name": "r²SCAN supercell at one k-point, searched from several starting structures in PBEsol, relaxed in VASP, given its energies by single points in our DFT code, corrected for its size, and set against HSE06's band edges", "program": "VASP 6.6.1 for the supercells' structures, with our DFT code for their energies, our DFT code for the band edges and the permittivity, and pydefect 0.10.1 for the correction", "known_error": "Twenty-nine levels of Ti to Cu, nearly all in tetrahedral semiconductors, were 0.2 eV from measured ones on average, but both in gaps of over 3.5 eV were 0.8 too high; formation energies were 0.5 eV off for Schottky and Frenkel pairs, nearly all in halides, and a like calculation of neutral oxygen vacancies was 0.8 eV off. All those tests but the oxygen vacancies' had VASP's energies for the supercells, and not our DFT code's. The cells weren't relaxed again in our DFT code, which would usually change the energies only slightly. A capture's relaxation and emission peak are more sensitive to that."}, "notes": ["Charges from +4 to −2 were calculated, in a supercell of 96 atoms whose images lie 11.0 Å apart. There, at one mean-value k-point, away from Γ, VASP relaxed 36 defect structures with PBEsol, and then, with r²SCAN, the best at each charge that the defect held. A relaxation stops, often at its first step in the second functional, once it is predicted to gain under 4 meV more in the first or 8 meV in the second, and that gain is counted. One that runs out of steps may have up to 50 meV left. The size correction (after Kumagai and Oba) uses a static permittivity of 19 to 47 by axis.", "The remaining notes are on the crystal's structure and ground state.", "A real form can lie above another if it is made at high pressure or temperature. DFT can also misrank two forms, as r²SCAN puts rutile above anatase, and hcp Co above bcc.", "The gap in r²SCAN is typically 20 to 30% too narrow, by our tests."], "values": {"host_band_gap_eV": 3.04, "stable_charges": [3, 2, 1, 0, -1], "further_charges_may_be_stable": true, "transition_levels": [{"charges": "+3/+2", "above_valence_band_eV": 0.8, "below_conduction_band_eV": 2.23}, {"charges": "+2/+1", "above_valence_band_eV": 0.86, "below_conduction_band_eV": 2.18}, {"charges": "+1/0", "above_valence_band_eV": 1.15, "below_conduction_band_eV": 1.89}, {"charges": "0/-1", "above_valence_band_eV": 1.86, "below_conduction_band_eV": 1.17}], "formation_energy_with_fermi_level_at_valence_band_top_eV": {"+4": -0.87, "+3": -1.78, "+2": -0.97, "+1": -0.12, "0": 1.03, "-1": 2.9}, "formation_energy_with_fermi_level_in_mid_gap_eV": 1.03, "growth_for_these_energies": {"favours_the_defect": "most", "chemical_potentials_from_elements_at_0_K_eV": {"Co": -1.72, "In": -2.98}, "in_equilibrium_with": ["the phases into which the crystal would decompose, in its place", "O₂ gas at 1000 K and 1 bar", "solid In₂O₃ from the Materials Project", "solid Co₃O₄ from the Materials Project"]}, "unpaired_electrons": {"+3": 3, "+2": null, "+1": 5, "0": 4, "-1": 3}, "capture_of_a_carrier": {"charge_before": -1, "captures": "hole", "zero_phonon_line_eV": 1.86, "relaxation_energy_eV": 0.54, "mean_phonon_energy_meV": 66, "huang_rhys_factor": null, "classical_barrier_to_nonradiative_capture_eV": null, "emission_peak_if_radiative_eV": 1.32, "emission_width_at_300_K_eV": 0.48}}, "structure": {"cell": {"a": 4.737, "b": 5.632, "c": 4.942, "beta": 92.15}, "sites": [["In", "2e", 0, 0.2005, 0.25], ["V", "2f", 0.5, 0.6809, 0.25], ["O", "4g", 0.2515, 0.1235, 0.611], ["O", "4g", 0.2897, 0.4032, 0.0441]], "relaxed_in": "r²SCAN", "starting_structure": "a calculated one from the Materials Project"}, "ground_state": {"method": "r²SCAN", "program": "our DFT code", "energy_above_hull_meV_per_atom": 57, "magnetic_order": "none"}, "notes_on_the_results": {"notes": ["Aligned by the mean electrostatic potential, HSE06's valence-band top lies 0.66 eV below r²SCAN's, and its conduction-band bottom 0.43 eV above r²SCAN's, whose gap is 1.94 eV with the supercell's settings. Unless it is said below, a deep level stays put while those edges move, so its depth changes by that edge's shift.", "The formation energies and levels are from single points in our DFT code with r²SCAN, at the same k-point, on the structures that VASP relaxed: the perfect cell's and the defect's at charges of +4, +3, +2, +1, 0 and −1. The elements' energies are our DFT code's too, as the chemical potentials are. The structures, the spins, the orbitals that decide which states count and the relaxation that follows a capture are VASP's. So are r²SCAN's own gap and band edges above, and the energy by which the perfect crystal traps a carrier, which therefore compares only roughly with the energies here. Any other structure's energy is VASP's, plus the two codes' difference at the nearest of those charges.", "At a charge of 0, with four unpaired electrons and 76% of the atoms' spin on one Co, it has 6 O at 1.87 to 2.23 Å, where In had 6 O at 2.08 to 2.30 Å. At a charge of −1, with three unpaired electrons and 88% of the atoms' spin on one Co, it has 6 O at 2.03 to 2.14 Å, where In had 6 O at 2.08 to 2.30 Å. At a charge of +1, with five unpaired electrons and 64% of the atoms' spin on one Co, it has 6 O at 1.80 to 2.24 Å, where In had 6 O at 2.08 to 2.30 Å. At a charge of +2, with two unpaired electrons and 82% of the atoms' spin on one Co and two O, it has 6 O at 1.78 to 2.03 Å, where In had 6 O at 2.08 to 2.30 Å. At a charge of +3, with three unpaired electrons and 81% of the atoms' spin on one Co and two O, it has 6 O at 1.70 to 2.03 Å, where In had 6 O at 2.08 to 2.30 Å.", "These energies put the crystal 12 meV per atom above its competing phases of other formulas, which is within the functional's error, so it is taken as level with them, which narrows the chemical potentials' range or fixes them.", "At a charge of −1 the defect can capture a hole from the valence-band top, which frees 1.86 eV. The atoms then move, by 1.7 amu^½ Å in mass-weighted distance, and give 0.54 eV to phonons, so the emission peaks at 1.32 eV. Of that relaxation, 0.22 eV is the correction for the cell's size, mostly for the ions' polarisation beyond it. The motion and its forces are only those within the cell. By the forces that set off that motion, the phonons' mean energy is 66 meV. That makes the band 0.45 eV wide at half its height in the cold, and 0.48 eV at 300 K. The classical barrier to capture and the Huang–Rhys factor are too sensitive to the small forces that were left on the initial structure to be given. Any error in HSE06's gap passes into these energies. Stiff modes rule the phonons' mean energy, so a Huang–Rhys factor made from it would be a lower bound. This isn't the light of a transition within Co's own d or f shells, which wasn't calculated. The hole is taken from its band's edge, though by this method it first traps itself in this crystal, by perhaps 0.20 eV, which would lower the zero-phonon line by as much. In our tests in GaN, this method's emission peaks were 0.15 to 0.9 eV too low.", "Where Co has a partly filled d or f shell, its levels are less sure, since r²SCAN misplaces such a shell. The spin isn't settled, since with four unpaired electrons the charge of +2 lies only about 0.13 eV higher than with two. At a charge of +4 a state with four unpaired electrons lay lowest in PBEsol, but had some of its charge in a band. So the one that was kept, with no unpaired electrons, may be an excited state, and that charge more stable than it seems.", "O₂ is taken as no richer than at 1000 K and 1 bar, and all else is at 0 K. With the Fermi level less than 0.59 eV above the valence-band top, or less than 0.14 eV below the conduction-band bottom, its energy is below zero, so it would form until it had pushed the Fermi level back.", "The charge +2 is stable by only 0.03 eV, which is within this method's error, so it may not be stable at all. An electron that might trap itself beside it wasn't sought. Only the nearest neighbours are listed, so longer bonds may be left out. In such a compound of V, HSE06's gap may be too wide as well as too narrow, and the levels' depths err with it. The edges' error also passes into the formation energies of charged states, and of those with a shallow or localised carrier.", "The remaining notes are on the crystal's structure and ground state.", "The crystal lies 57 meV per atom above another structure of this formula, a measured one (COD 2106117) in space group Cmcm."]}, "run_times": {"this_property": ["Our DFT code, r²SCAN single point, 8 runs: from 10 s (12 atoms, 72 k-points) to 5.4 min (96 atoms, 1 k-point, spin-polarised, charged cell) on 4 vCPUs, summing to 16 min.", "Our DFT code, HSE06 single point with band energies (12 atoms, 72 k-points, bands at 2 k-points): 41 s on 16 vCPUs (AMD EPYC).", "Our DFT code, r²SCAN single point with band energies (12 atoms, 160 k-points, bands at 4 k-points): 9 s on 4 vCPUs (AMD EPYC).", "Our DFT code, r²SCAN DFPT Γ-point phonons, permittivity and Born charges with their ground state (12 atoms, 108 k-points, further k-points of its own for the field's response): 29 s on 16 vCPUs (AMD EPYC).", "pydefect, finite-size charge corrections, 42 runs: 1 to 3 s each on 4 vCPUs, summing to 81 s.", "Its runs, timed or not, include those on the perfect crystal, and any on an element, but not those behind its hull of competing phases."]}}